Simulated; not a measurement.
{"formula": "Ni5Zn", "space_group": "Pmmn", "property": "relaxed structure and formation energy", "method": {"name": "r²SCAN", "program": "dft", "known_error": "On magnetic metals in our tests, it missed measured formation enthalpies by 0.08 eV per atom and volumes by 2% on average. Its competing phases and elements may have used any of our builds. Put on one zero, their energies agreed within 0.13 meV per atom in nine of ten, but about one magnetic run in fifty ended in another state."}, "notes": ["A learned potential took the relaxation's first steps, and DFT finished it. No distortion of lower symmetry was looked for, except any that an order of spins or orbitals brings, so the crystal may be unstable against one.", "The hull is built from a list of measured and predicted phases of these elements, in the same method. Most of those were relaxed by a learned potential and then loosely by DFT, which in a few left the potential's cell as it was.", "In our tests the cohesive energies of 22 transition metals missed by 0.4 eV per atom on average, and a compound carries its elements' errors in proportion.", "The states at the Fermi level are averaged over about 0.1 eV.", "A label such as Ni1 counts that element's sites, in the structure's order.", "The formation energy is relative to ferromagnetic fcc Ni and hcp Zn.", "r²SCAN can give a metal moments that are too large, or that the real one lacks, and can choose the wrong order."], "values": {"formation_energy_eV_per_atom": -0.059, "energy_above_hull_meV_per_atom": 26, "cohesive_energy_eV_per_atom": 4.18, "band_gap_eV": 0.0, "states_at_fermi_level_per_eV_per_atom": 0.94, "unenhanced_sommerfeld_coefficient_mJ_per_K2_per_mol_of_atoms": 2.21, "density_g_per_cm3": 9.17, "volume_Å3_per_atom": 10.83, "magnetic_order": "ferromagnetic", "kind_of_order_is_decided_in_this_method": true, "net_moment_μB_per_formula_unit": 2.59, "dimensions_of_bonding": 3, "is_polar": false, "nearest_neighbours_Å": {"Ni–Ni": 2.44, "Ni–Zn": 2.48}, "neighbours": {"Ni1": "10 Ni (2 at 2.47 and 8 at 2.48 Å) and 2 Zn at 2.48 and 2.49 Å [cuboctahedron]", "Ni2": "10 Ni at 2.44 to 2.52 Å and 2 Zn at 2.50 Å [cuboctahedron]", "Ni3": "9 Ni at 2.44 to 2.52 Å and 3 Zn (1 at 2.48 and 2 at 2.49 Å) [cuboctahedron]", "Zn": "12 Ni (3 at 2.48, 5 at 2.49 and 4 at 2.50 Å) [cuboctahedron]"}, "shortest_distances_of_other_pairs_Å": {"Zn–Zn": 3.51}, "lowest_mixture_of_other_formulas": [{"formula": "Ni", "share_of_atoms": 0.667}, {"formula": "NiZn", "space_group": "P4/mmm", "share_of_atoms": 0.333, "formation_energy_eV_per_atom": -0.254, "structure_is_from": "the Materials Project"}], "energy_above_that_mixture_meV_per_atom": 26}, "structure": {"origin_choice": 2, "cell": {"a": 3.512, "b": 7.454, "c": 4.966}, "sites": [["Ni", "2a", 0.25, 0.25, 0.1219], ["Ni", "4e", 0.25, 0.5818, 0.1226], ["Ni", "4e", 0.25, 0.5826, 0.6309], ["Zn", "2a", 0.25, 0.25, 0.6226]], "relaxed_in": "r²SCAN", "before_relaxation": {"source": "a calculated one from the Alexandria database", "space_group": "Pmmn", "origin_choice": 2, "cell": {"a": 3.562, "b": 7.531, "c": 5.025}, "sites": [["Ni", "2a", 0.25, 0.25, 0.1229], ["Ni", "4e", 0.25, 0.5809, 0.122], ["Ni", "4e", 0.25, 0.5827, 0.6306], ["Zn", "2a", 0.25, 0.25, 0.6237]]}}, "notes_on_the_results": {"notes": ["Another structure of this formula, one from Alexandria in space group Cmmm, lies 9 meV per atom below the crystal. That structure has a formation energy of −0.068 eV per atom and 10.8 Å³ per atom, and is listed with 6 atoms in its primitive cell. On its own mesh of k-points, that structure's gap is zero in r²SCAN."]}, "run_times": {"relaxation_and_ground_state": ["The learned potential PET-OMat, first guess at the structure, which DFT may not use (12 atoms): 20 s on 4 vCPUs (Intel Xeon).", "r²SCAN single point, 10 runs (12 atoms): from 18 s (336 k-points, light settings) to 94 s (336 k-points, spin-polarised, light settings) on 4 vCPUs (Intel Xeon), summing to 9.0 min.", "r²SCAN single point, 31 runs (spin-polarised): from 7 s (12 atoms, 378 k-points, light settings) to 2.7 min (24 atoms, 180 k-points, light settings) on 16 vCPUs, summing to 19 min.", "r²SCAN relaxation, 2 runs (spin-polarised): 12 s (12 atoms, 288 k-points, 5 steps) and 51 s (24 atoms, 144 k-points, 4 steps) on 16 vCPUs.", "r²SCAN single point with band energies (12 atoms, 720 k-points, bands at 318 k-points, spin-polarised): 21 s on 16 vCPUs (AMD EPYC).", "Together these used 6.0 vCPU-hours."]}}